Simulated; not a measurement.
{"formula": "Ce2CoTiS5", "space_group": "Cmc2_1", "property": "relaxed structure and formation energy", "method": {"name": "r²SCAN", "program": "dft", "known_error": "On compounds other than oxides and halides in our tests, it missed measured formation enthalpies by 0.06 eV per atom and volumes by 1.6% on average. Its competing phases and elements may have used any of our builds. Put on one zero, their energies agreed within 0.13 meV per atom in nine of ten, but about one magnetic run in fifty ended in another state."}, "notes": ["A learned potential took the relaxation's first steps, and DFT finished it. No distortion of lower symmetry was looked for, except any that an order of spins or orbitals brings, so the crystal may be unstable against one.", "The hull is built from a list of measured and predicted phases of these elements, in the same method. Most of those were relaxed by a learned potential and then loosely by DFT, which in a few left the potential's cell as it was.", "In our tests the cohesive energies of 22 transition metals missed by 0.4 eV per atom on average, and a compound carries its elements' errors in proportion.", "A label such as Ce1 counts that element's sites, in the structure's order.", "Our list of phases has no other structure of this formula, so none was compared.", "r²SCAN leaves the 4f electron of trivalent Ce at the Fermi level, which can make an insulator a metal. A partly filled 4f shell has several states in r²SCAN, and a calculation can end in one that is up to 0.1 eV per atom above the lowest.", "r²SCAN's large moments can open a gap in a chalcogenide or pnictide of Fe, Co or Ni that is really a metal, as FeSe is, though a real gap may also be over twice as wide.", "r²SCAN can choose the wrong magnetic order, or give one to a crystal that really has none.", "The moment on Ce is the spin alone, without the orbital moment, which opposes the spin and is usually larger.", "r²SCAN puts the magnetic metals Cr, Fe and Co too low in energy beside many of their compounds, so this crystal's energy above the hull may be too high."], "caution": "Some of these results are doubtful; see the notes after them.", "structure": {"cell": {"a": 3.885, "b": 16.37, "c": 11.344}, "sites": [["Ce", "4a", 0, 0.1269, 0], ["Ce", "4a", 0, 0.1186, 0.3835], ["Co", "4a", 0, 0.4317, 0.1378], ["Ti", "4a", 0, 0.1895, 0.6966], ["S", "4a", 0, 0.0466, 0.7311], ["S", "4a", 0, 0.3057, 0.0512], ["S", "4a", 0, 0.2947, 0.347], ["S", "4a", 0, 0.3477, 0.6939], ["S", "4a", 0, 0.5002, 0.9627]], "relaxed_in": "r²SCAN", "before_relaxation": {"source": "a calculated one from the Alexandria database", "space_group": "Cmc2_1", "cell": {"a": 3.708, "b": 15.923, "c": 11.383}, "sites": [["Ce", "4a", 0, 0.1129, 0], ["Ce", "4a", 0, 0.1273, 0.3614], ["Co", "4a", 0, 0.4354, 0.0872], ["Ti", "4a", 0, 0.1751, 0.6775], ["S", "4a", 0, 0.0253, 0.6815], ["S", "4a", 0, 0.3049, 0.0323], ["S", "4a", 0, 0.3088, 0.3325], ["S", "4a", 0, 0.3379, 0.6791], ["S", "4a", 0, 0.497, 0.9165]]}}, "values": {"formation_energy_eV_per_atom": -1.842, "energy_above_hull_meV_per_atom": 26, "cohesive_energy_eV_per_atom": 5.41, "band_gap_eV": 0.36, "gap_is_direct": false, "least_direct_gap_eV": 0.39, "density_g_per_cm3": 5.04, "volume_Å3_per_atom": 20.04, "magnetic_order": "ferrimagnetic", "kind_of_order_is_decided_in_this_method": true, "net_moment_μB_per_formula_unit": 2.0, "dimensions_of_bonding": 3, "is_polar": true, "nearest_neighbours_Å": {"Co–S": 2.24, "Ti–S": 2.37, "Ce–S": 2.87}, "neighbours": {"Ce1 and Ce2": "8 S at 2.87 to 3.32 Å [more S from 3.86 Å]", "Co": "4 S (2 at 2.24 and 2 at 2.28 Å) and 2 Ti at 2.86 Å [CoS₄ tetrahedron, angles 94 to 120°]", "Ti": "6 S at 2.37 to 2.60 Å and 2 Co at 2.86 Å [TiS₆ octahedron, angles 82 to 99°]", "S1": "2 Co at 2.24 Å, 1 Ti at 2.37 Å and 2 Ce at 3.21 and 3.32 Å", "S2": "1 Co at 2.28 Å, 2 Ti at 2.55 Å and 3 Ce (1 at 2.98 and 2 at 2.99 Å)", "S3": "2 Ti at 2.60 Å (97° apart) and 3 Ce (2 at 2.90 and 1 at 2.91 Å)", "S4": "1 Ti at 2.59 Å and 4 Ce (2 at 2.95 and 2 at 2.96 Å)", "S5": "1 Co at 2.28 Å and 4 Ce (2 at 2.87 and 2 at 2.89 Å)"}, "shortest_distances_of_other_pairs_Å": {"Ce–Co": 3.57, "Ce–Ti": 3.59, "Ce–Ce": 3.88, "Co–Co": 3.88, "Ti–Ti": 3.88}, "lowest_mixture_of_other_formulas": [{"formula": "Ce2S3", "space_group": "Pnma", "share_of_atoms": 0.556, "formation_energy_eV_per_atom": -2.422, "structure_is_from": "the Materials Project"}, {"formula": "CoTi2S4", "space_group": "C2/m", "share_of_atoms": 0.389, "formation_energy_eV_per_atom": -1.343, "structure_is_from": "the Materials Project"}, {"formula": "Co", "share_of_atoms": 0.056}], "energy_above_that_mixture_meV_per_atom": 26}, "notes_on_the_results": {"notes": ["The crystal's relaxation moved far from the starting structure.", "Through its 8 S, Ce1 shares faces with 3 Ce and 1 Ti, edges with 3 Ce and 2 Ti, and corners with 4 Ce, 5 Co and 2 Ti. Through its 8 S, Ce2 shares faces with 3 Ce, edges with 3 Ce, 2 Co and 3 Ti, and corners with 4 Ce, 2 Co and 3 Ti. Through its 4 S, Co shares edges with 2 Ce and 2 Ti, and corners with 7 Ce and 2 Co (Co–S–Co 120°). Through its 6 S, Ti shares a face with 1 Ce, edges with 5 Ce, 2 Co and 2 Ti, and corners with 5 Ce.", "The formation energy is relative to fcc Ce, ferromagnetic fcc Co (lower in r²SCAN than its usual form), ω-Ti (lower in r²SCAN than its usual form) and orthorhombic S₈.", "In its magnetic order, a distortion shifts atoms by up to 0.07 Å, which is averaged out in the structure that is given. Before that averaging, Co has 4 S at 2.22 to 2.29 Å.", "Both edges of the gap belong to the majority spin. Its gap is called direct or indirect in the zone of the magnetic cell, which is twice as large as the crystal's primitive cell and folds its bands."]}, "run_times": {"relaxation_and_ground_state": ["The learned potential PET-OMat, first guess at the structure, which DFT may not use (18 atoms): 11 s on 4 vCPUs (AMD EPYC).", "r²SCAN single point (18 atoms, 24 k-points, spin-polarised): 12 min on 4 vCPUs (Intel Xeon).", "r²SCAN single point, 58 runs (spin-polarised): from 82 s (18 atoms, 144 k-points, light settings) to 61 min (36 atoms, 72 k-points, light settings) on 16 vCPUs, summing to 8.4 h.", "r²SCAN single point, 4 runs (36 atoms, spin-polarised): from 34 min (72 k-points) to 1.7 h (126 k-points) on 32 vCPUs (Intel Xeon), summing to 4.9 h.", "r²SCAN relaxation (18 atoms, 120 k-points, spin-polarised, 12 steps): 6.1 min on 16 vCPUs (AMD EPYC).", "r²SCAN relaxation, 7 runs (spin-polarised): from 22 min (36 atoms, 72 k-points, 2 steps) to 3.1 h (36 atoms, 126 k-points, 5 steps) on 32 vCPUs (Intel Xeon), summing to 8.2 h.", "r²SCAN single point (18 atoms, 144 k-points, light settings): 31 s on 4 vCPUs (Intel Xeon).", "r²SCAN single point, with its SCF unconverged, 9 runs (spin-polarised): from 2.2 min (18 atoms, 144 k-points, light settings) to 54 min (36 atoms, 126 k-points) on 16 vCPUs, summing to 2.0 h.", "r²SCAN relaxation, with its SCF unconverged, 7 runs (spin-polarised): from 5.2 min (18 atoms, 270 k-points) to 17 min (36 atoms, 60 k-points) on 16 vCPUs, summing to 76 min.", "r²SCAN single point with band energies, with its SCF unconverged, 2 runs (36 atoms, 72 k-points, spin-polarised): 29 min (bands at 86 k-points) and 33 min (bands at 15 k-points) on 16 vCPUs (Intel Xeon).", "r²SCAN single point with band energies, 2 runs (36 atoms, 72 k-points, spin-polarised): 19 min (bands at 15 k-points) and 26 min (bands at 86 k-points) on 32 vCPUs (Intel Xeon).", "Together these used 649 vCPU-hours."]}}